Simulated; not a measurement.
{"formula": "K4Nb2Si8O23", "space_group": "P-1", "property": "Bader charges", "method": {"name": "r²SCAN, with Bader's analysis of the density", "program": "our DFT code", "known_error": "In our tests on over 100 crystals, our DFT code's and VASP's mean charges of an element differed by 0.01 e in the median, and by about 0.3 e at most, in perchlorates, where our DFT code's match a calculation with all the electrons."}, "notes": ["Sites are numbered by element in the order of the structure's list, and are given only where an element's atoms differ by 0.05 e or more.", "A Bader charge is not an oxidation state: in a salt it's usually smaller, and in an alloy it also counts how the atoms share the space.", "Our own script averages the atoms' charges, and gives any maximum of the density on a bond between two like atoms of a non-metal or metalloid to those atoms.", "The remaining notes are on the crystal's structure and ground state.", "In a wide-gap oxide of Ti, V, Nb, Ta, Mo or W, the gap in r²SCAN is typically 0 to 15% below the measured edge of absorption, by our tests."], "structure": {"cell": {"a": 6.751, "b": 7.84, "c": 10.969, "alpha": 76.22, "beta": 89.83, "gamma": 72.34}, "sites": [["K", "2i", 0.2768, 0.2503, 0.4737], ["K", "2i", 0.3285, 0.1802, 0.1433], ["Nb", "2i", 0.2145, 0.7838, 0.6989], ["Si", "2i", 0.0188, 0.4077, 0.7822], ["Si", "2i", 0.1782, 0.8045, 0.0134], ["Si", "2i", 0.1746, 0.7968, 0.3801], ["Si", "2i", 0.4773, 0.3234, 0.7705], ["O", "1a", 0, 0, 0], ["O", "2i", 0.0042, 0.3792, 0.2521], ["O", "2i", 0.0497, 0.0079, 0.3114], ["O", "2i", 0.0964, 0.648, 0.3263], ["O", "2i", 0.0808, 0.6442, 0.0831], ["O", "2i", 0.1515, 0.7511, 0.5284], ["O", "2i", 0.2588, 0.7777, 0.8813], ["O", "2i", 0.2611, 0.2752, 0.795], ["O", "2i", 0.372, 0.8019, 0.1032], ["O", "2i", 0.3861, 0.9114, 0.643], ["O", "2i", 0.4205, 0.7583, 0.3475], ["O", "2i", 0.4451, 0.5392, 0.7419]], "relaxed_in": "r²SCAN", "starting_structure": "a calculated one from the Materials Project"}, "values": {"mean_charges_e": {"K": 0.9, "Nb": 2.93, "Si": 3.34, "O": -1.57}, "charges_of_unlike_sites_e": {"O1": -1.7, "O2": -1.59, "O3": -1.51, "O4": -1.7, "O5": -1.7, "O6": -1.52, "O7": -1.53, "O8": -1.69, "O9": -1.7, "O10": -1.1, "O11": -1.69, "O12": -1.52}, "mean_basin_volumes_Å3": {"K": 21.2, "Nb": 9.1, "Si": 2.8, "O": 17.5}}, "ground_state": {"method": "r²SCAN", "program": "our DFT code", "energy_above_hull_meV_per_atom": 0, "magnetic_order": "none"}, "run_times": {"this_property": ["Our DFT code, r²SCAN single point with Bader charges (37 atoms, 90 k-points): 34 s on 16 vCPUs (AMD EPYC)."]}}